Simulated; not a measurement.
{"formula": "K(NH3)2Br", "space_group": "C2/c", "property": "relaxed structure and formation energy", "method": {"name": "r²SCAN+rVV10", "program": "dft", "known_error": "On layered crystals in our tests, it missed measured formation enthalpies by 0.08 eV per atom and volumes by 1.9% on average. Its competing phases and elements may have used any of our builds. Put on one zero, their energies agreed within 0.13 meV per atom in nine of ten, but about one magnetic run in fifty ended in another state."}, "notes": ["The hull is built from a list of measured and predicted phases of these elements, in the same method. Most of those were relaxed by a learned potential and then loosely by DFT, which in a few left the potential's cell as it was.", "The formation energy leaves out zero-point energy, which matters with so much hydrogen, and in our tests those of compounds rich in N–H bonds lay 0.06 to 0.19 eV per atom below their measured enthalpies.", "A label such as H1 counts that element's sites, in the structure's order.", "The formation energy is relative to bcc K, N₂ molecules, H₂ molecules and solid Br₂.", "Our list of phases has no other structure of this formula, so none was compared.", "The gap in r²SCAN+rVV10 is typically 20 to 30% too narrow, by our tests."], "structure": {"cell": {"a": 6.251, "b": 13.63, "c": 6.646, "beta": 118}, "sites": [["K", "4e", 0, 0.0236, 0.25], ["N", "8f", 0.1893, 0.1508, 0.6425], ["H", "8f", 0.0944, 0.2141, 0.6217], ["H", "8f", 0.1925, 0.3364, 0.4197], ["H", "8f", 0.207, 0.3567, 0.1853], ["Br", "4e", 0, 0.6048, 0.25]], "relaxed_in": "r²SCAN+rVV10", "before_relaxation": {"source": "a calculated one from the Alexandria database", "space_group": "C2/c", "cell": {"a": 6.42, "b": 13.904, "c": 6.75, "beta": 111.71}, "sites": [["K", "4e", 0, 0.0389, 0.25], ["N", "8f", 0.2022, 0.1397, 0.6547], ["H", "8f", 0.1225, 0.2047, 0.6432], ["H", "8f", 0.1794, 0.3509, 0.4123], ["H", "8f", 0.2088, 0.3689, 0.1845], ["Br", "4e", 0, 0.6198, 0.25]]}}, "values": {"formation_energy_eV_per_atom": -0.67, "energy_above_hull_meV_per_atom": 18, "cohesive_energy_eV_per_atom": 3.27, "band_gap_eV": 4.59, "gap_is_direct": true, "least_direct_gap_eV": 4.59, "density_g_per_cm3": 2.03, "volume_Å3_per_atom": 12.5, "magnetic_order": "none", "dimensions_of_bonding": 2, "is_polar": false, "nearest_neighbours_Å": {"N–H": 1.02, "H–Br": 2.61, "K–N": 2.88}, "neighbours": {"K": "4 N (2 at 2.88 and 2 at 2.89 Å), 4 Br (2 at 3.32 and 2 at 3.76 Å) and 2 K at 3.38 Å", "N": "3 H at 1.02 Å and 2 K at 2.88 and 2.89 Å (K–N–K 72°)", "H1": "1 N at 1.02 Å, facing 1 Br at 2.76 Å (N–H···Br 155°)", "H2": "1 N at 1.02 Å, facing 1 N at 2.81 Å (N–H···N 122°, beyond van der Waals contact)", "H3": "1 N at 1.02 Å, facing 1 Br at 2.61 Å (N–H···Br 170°)", "Br": "2 H at 2.61 Å (bonded to other atoms) and 4 K (2 at 3.32 and 2 at 3.76 Å, the nearest two 141° apart)"}, "lowest_mixture_of_other_formulas": [{"formula": "NH3", "space_group": "P2_13", "share_of_atoms": 0.8, "formation_energy_eV_per_atom": -0.365, "structure_is_from": "the Materials Project"}, {"formula": "KBr", "space_group": "Fm-3m", "share_of_atoms": 0.2, "formation_energy_eV_per_atom": -1.979, "structure_is_from": "the Materials Project"}], "energy_above_that_mixture_meV_per_atom": 18}, "notes_on_the_results": {"notes": ["DFT reaches this structure both by itself and after a learned potential has taken the relaxation's first steps. No distortion of lower symmetry was looked for, except any that an order of spins or orbitals brings, so the crystal may be unstable against one.", "The strongest bonds, judged by their lengths, form layers, and the shortest contact between those is H–H at 2.39 Å. Between atoms other than H it is N–N at 3.58 Å.", "No moments survive from a start with parallel spins.", "The band gap is direct, at Γ. The valence bands are as high at a point near k = (0.11, 0, 0.18), to within 0.01 eV. Here k is in the reciprocal axes of the conventional cell."]}, "run_times": {"relaxation_and_ground_state": ["The learned potential PET-MAD, first guess at the structure, which DFT may not use (20 atoms): 19 s on 4 vCPUs (AMD EPYC).", "r²SCAN+rVV10 single point, 2 runs (20 atoms, spin-polarised): 7 s (36 k-points) and 8 s (40 k-points) on 16 vCPUs (Intel Xeon).", "r²SCAN+rVV10 relaxation, 5 runs (20 atoms): from 4 s (36 k-points, 2 steps) to 31 s (40 k-points, 12 steps) on 16 vCPUs, summing to 53 s.", "r²SCAN+rVV10 single point with band energies, 2 runs (20 atoms, 48 k-points): 4 s (bands at 25 k-points) and 9 s (bands at 97 k-points) on 16 vCPUs.", "Together these used 23 vCPU-minutes."]}}